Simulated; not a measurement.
{"formula": "HfZrFeSi2", "space_group": "C2/m", "property": "plasma frequency and Fermi velocity", "method": {"name": "r²SCAN", "program": "The DFT code and BoltzTraP2 26.3.1", "known_error": "In our tests on 28 metals, its plasma frequencies missed the measured ones by 13% in the median and were mostly too high, most of all in the magnets Fe and FeSn, at 1.7 and 2.6 times the measured."}, "notes": ["BoltzTraP2 interpolated the bands from 2763 irreducible k-points. The sums over the Fermi surface are at 300 K, without spin–orbit coupling, averaged over magnetic domains. The plasma frequency is Drude's, unscreened. All electrons are taken to have one mean free path λ, which isn't calculated. Correlations that make electrons heavier are left out.", "These are the figures of the magnetic order that is given, and can change much with that order.", "The remaining notes are on the crystal's structure and ground state.", "r²SCAN puts the magnetic metals Cr, Fe and Co too low in energy beside many of their compounds, so one that has been made can seem unstable, most of all where that element is among its competing phases.", "r²SCAN can give a metal moments that are too large, or that the real one lacks, and can choose the wrong order."], "structure": {"cell": {"a": 9.849, "b": 3.888, "c": 9.477, "beta": 118.39}, "sites": [["Hf", "4i", 0.0028, 0, 0.3276], ["Zr", "4i", 0.1886, 0, 0.1009], ["Fe", "4i", 0.2784, 0, 0.6289], ["Si", "4i", 0.3558, 0, 0.4298], ["Si", "4i", 0.4873, 0, 0.1227]], "relaxed_in": "r²SCAN", "starting_structure": "a calculated one from the Open Quantum Materials Database"}, "values": {"plasma_frequency_eV": 1.96, "rms_fermi_velocity_1e5_m_per_s": 2.25, "resistivity_times_mean_free_path_1e-16_ohm_m2": 31.4, "lowest_plasma_frequency_eV": 1.7, "highest_plasma_frequency_eV": 2.23, "resistivity_times_mean_free_path_along_best_axis_1e-16_ohm_m2": 26.0, "resistivity_times_mean_free_path_along_worst_axis_1e-16_ohm_m2": 39.2}, "ground_state": {"method": "r²SCAN", "program": "dft", "energy_above_hull_meV_per_atom": 21, "magnetic_order": "antiferromagnetic"}, "notes_on_the_results": {"notes": ["The plasma frequency is 2.23 eV at 2° from the normal to the bc plane, 1.91 at 2° from c and 1.70 along b, with a root mean square of 1.96. On their own k-mesh, these sums have 0.46 states per eV and atom at the Fermi level.", "The resistivity times λ is 26.0 × 10⁻¹⁶ Ω m² at 2° from [101], 31.7 at 4° from [10−1] and 39.2 along b, with a harmonic mean of 31.4."]}, "run_times": {"this_property": ["r²SCAN single point with band energies, 13 runs (20 atoms, 400 k-points, spin-polarised): from 2.2 min (bands at 136 k-points) to 3.6 min (bands at 320 k-points) on 16 vCPUs (AMD EPYC), summing to 42 min.", "BoltzTraP2, band interpolation and Boltzmann transport, 4 runs (20 atoms, 16 bands): from 4 s (136 irreducible k-points) to 51 s (2,763 irreducible k-points) on 4 vCPUs (Intel Xeon), summing to 67 s.", "Together these used 11 vCPU-hours."]}}